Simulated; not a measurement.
{"formula": "HfPd5In2", "space_group": "I4/mmm", "property": "optical response and colour of a metal", "method": {"name": "r²SCAN", "program": "dft", "known_error": "In our tests on 21 metals, its reflectance near 633 nm missed the measured one by 4 percentage points in the median, but by 19 to 28 in copper, TiN and AuAl₂, and in an earlier test by 38 in VN."}, "notes": ["The spectrum is that of independent particles, without local fields or spin–orbit coupling. The free electrons' damping isn't calculated, but taken as 0.1 eV. The transitions between bands are smeared by 0.1 eV, and their lifetimes, which would smooth peaks and dips, are left out.", "A reflectance is a flat surface's at normal incidence, and the colour is that of its mirror reflection in daylight. They and ε are means over polarisations. The film is free-standing and has that mean ε, and the sunlight is AM1.5G. The sphere is far smaller than the wavelength, and a value for a range is a mean over photon energy. The dip is the lowest clear local minimum from 390 to 750 nm, and its place is only rough.", "The lowest plasmon is taken as the first energy at which ε₁ rises through zero with an ε₂ under 2, or under 5 if that zero is sharp. The strongest peak of energy loss can lie far higher. Over 8 eV ε₁ often grazes zero, so the plasmon can be many eV wide, and another zero could have counted. Its energy hasn't been tested against measurement."], "values": {"unscreened_plasma_energy_of_free_electrons_eV": 3.94, "least_unscreened_plasma_energy_over_polarisations_eV": 3.52, "polarisation_of_plasmon_and_onset": "across c", "lowest_plasmon_eV": 10.73, "interband_onset_eV": null, "reflectance_percent": {"450 nm": 60, "550 nm": 54, "633 nm": 50, "650 nm": 50}, "permittivity_at_633_nm": {"ε1": 17, "ε2": 22}, "dip_in_reflectance": {"wavelength_nm": 690, "reflectance_percent": 49}, "interband_ε2": {"0.5 eV": 21, "0.75 eV": 24, "1 eV": 27, "1.25 eV": 29, "1.5 eV": 19, "2 eV": 24, "3 eV": 18, "5 eV": 8.0}, "colour_CIELAB": {"L*": 79, "a*": -1, "b*": -5, "C*": 6}, "sunlight_absorbed_by_an_opaque_piece_percent": 45, "daylight_through_a_10_nm_film_percent": 14, "width_of_hyperbolic_range_eV": 0.0, "absorption_of_a_small_sphere_in_water_um2_per_um3": {"400 to 700 nm": 9.8, "700 to 1350 nm": 4.9}, "mean_interband_ε2_from_800_to_2500_nm": 25}, "structure": {"cell": {"a": 4.142, "c": 15.477}, "sites": [["Hf", "2a", 0, 0, 0], ["Pd", "2b", 0, 0, 0.5], ["Pd", "8g", 0, 0.5, 0.1227], ["In", "4e", 0, 0, 0.2564]], "relaxed_in": "r²SCAN", "starting_structure": "a calculated one from the Alexandria database"}, "ground_state": {"method": "r²SCAN", "program": "dft", "energy_above_hull_meV_per_atom": 46, "magnetic_order": "none"}, "notes_on_the_results": {"notes": ["The free electrons' plasma energy is 3.94 eV (4.1 across c and 3.5 along c). The plasmon is given for light polarised across c, where the crystal conducts best. That polarisation's ε₁ first rises through zero at 0.78 eV, but with an ε₂ of 33 that is too damped to count as a plasmon. The lowest zero that is sharp, or has little loss, is the plasmon at 10.73 eV.", "Up to 8 eV, the mean ε₂ of the transitions between bands has local peaks of 28 at 1.2 eV and 33 at 2.3 eV. For light polarised across c, the ε₂ of the transitions between bands is already over 1 at 0.3 eV, the lowest energy that is looked at, so no onset is given. A clear window, in which it stays under 1 just above the plasmon, is looked for only where the plasmon lies under 5 eV.", "At 633 nm, by axis, ε is 6.6 + 17i across c and 37 + 34i along c. Depending on the polarisation, it reflects 46% across c and 59% along c, a contrast of 13 points.", "The absorption of a small sphere of it in water has no strong, clear peak between 0.5 and 5 eV, but rises to 66 μm² per μm³ by 5 eV. The sphere's plasmon needs ε₁ near −3.5 and a small ε₂.", "From 2.32 eV to 2.81 eV, ε₁ is negative for one polarisation and positive for another, and that is the widest of several such stretches. But to count as hyperbolic it has to be larger in size than ε₂ in both, and no such range is 0.05 eV wide. Within that stretch it comes nearest at 2.47 eV, where ε is 6.9 + 22i across c and −14 + 44i along c."]}, "run_times": {"this_property": ["r²SCAN single point with independent-particle optics (8 atoms, 512 k-points, 142 bands, k·p interpolation between the k-points): 1.8 min on 4 vCPUs (AMD EPYC)."]}}